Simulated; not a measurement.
{"formula": "BaTa2O6", "space_group": "C2/m", "property": "spin–orbit splittings at the band edges", "method": {"name": "r²SCAN with spin–orbit coupling", "program": "dft", "known_error": "In our tests on 11 semiconductors with no atom heavier than tellurium, r²SCAN's split-off energies were typically 5% under the measured ones (in Carrier and Wei, arXiv:cond-mat/0403409), while its gaps are usually too narrow, and its spin splittings have had only one test against measurement (Sakano et al., arXiv:1205.3005)."}, "notes": ["The bands, and so the gap, were made self-consistent with spin–orbit coupling, with no atom moved.", "The crystal has an inversion, which with time reversal keeps every level twofold, so no band's spins are split.", "Coordinates of k are in the reciprocal axes of the conventional cell.", "The remaining notes are on the crystal's structure and ground state.", "In a wide-gap oxide of Ti, V, Nb, Ta, Mo or W, the gap in r²SCAN is typically 0 to 15% below the measured edge of absorption, by our tests."], "structure": {"cell": {"a": 9.926, "b": 3.901, "c": 7.873, "beta": 112.29}, "sites": [["Ba", "2a", 0, 0, 0], ["Ta", "4i", 0.1729, 0, 0.6098], ["O", "4i", 0.0061, 0, 0.6636], ["O", "4i", 0.3028, 0, 0.4394], ["O", "4i", 0.3097, 0, 0.8426]], "relaxed_in": "r²SCAN", "starting_structure": "a calculated one from the Alexandria database"}, "values": {"r²SCAN_gap_without_the_coupling_eV": 4.51, "r²SCAN_gap_with_the_coupling_eV": 4.49, "valence_top_at": "zone-boundary point k = (0.5, 0.5, 0)", "conduction_bottom_at": "zone-boundary point k = (1, 0, 0)", "valence_spin_splitting_meV": 0, "valence_spin_splitting_coefficient_α_eV_Å": 0, "conduction_spin_splitting_meV": 0, "conduction_spin_splitting_coefficient_α_eV_Å": 0}, "measured": ["Measured on BaTa2O6 (orthorhombic): band gap 4.1 eV."], "ground_state": {"method": "r²SCAN", "program": "dft", "energy_above_hull_meV_per_atom": 66, "magnetic_order": "none"}, "notes_on_the_results": {"notes": ["Without the coupling, neither edge is a threefold level that lies clear of the other bands, so no split-off energy is given.", "The remaining notes are on the crystal's structure and ground state.", "The crystal lies 66 meV per atom above another structure of this formula, one built by analogy with a form of BaNb₂O₆, in space group Pbam."]}, "run_times": {"this_property": ["r²SCAN+SOC single point with band energies (9 atoms, 72 k-points, with a search for the band edges over many further k-points): 11 s on 16 vCPUs (AMD EPYC)."]}}